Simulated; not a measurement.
{"material": "amorphous Si₃₀Ga₂₆Zn₂₅W₁₉ oxide", "nominal_atomic_percent": {"Ga": 9.25, "O": 64.41, "Si": 10.68, "W": 6.76, "Zn": 8.9}, "how_its_cells_were_made": "The learned potential PET-MAD-S 1.6 cooled 6 melts of about 101 atoms (starting temperature 3700 to 4200 K) at 80 to 92 K/ps, with its pressure corrected to DFT's, to 45% of their starting temperature, and then to 300 K in a few ps. VASP, in r²SCAN+rVV10 without spin, then relaxed each glass's atoms and volume at 0 K. Springs kept the hot anions from pairing. So fast a quench leaves more disorder than a real glass has, and the composition may really crystallise or unmix.", "cell": "Number 6 of 6. One cell's values scatter about the glass's.", "atoms_in_the_cell": {"Ga": 10, "O": 67, "Si": 11, "W": 7, "Zn": 9}, "structure": {"method": "A learned potential's quench, last relaxed in r²SCAN+rVV10 by our DFT code.", "cubic_cell_side_angstrom": 11.495, "positions_angstrom": {"Ga": [[6.53, 7.78, 10.79], [6.37, 10.21, 1.31], [9.09, 6.32, 10.73], [8.02, 4.39, 2.83], [5.45, 2.53, 6.02], [2.26, 2.81, 7.3], [5.03, 3.55, 3.02], [6.09, 5.99, 6.12], [6.65, 1.62, 8.17], [2.23, 8.78, 2.39]], "O": [[9.93, 5.02, 6.75], [11.0, 3.23, 10.84], [6.64, 4.21, 6.44], [9.43, 8.06, 10.4], [8.51, 0.43, 3.79], [4.98, 7.64, 0.35], [7.1, 0.22, 9.15], [5.62, 9.03, 6.76], [0.07, 7.15, 5.67], [3.5, 3.21, 5.9], [3.14, 6.52, 9.57], [3.11, 0.95, 0.53], [5.43, 1.7, 1.76], [5.84, 7.93, 9.16], [1.86, 10.17, 1.18], [7.2, 6.97, 7.12], [9.51, 3.75, 2.16], [8.79, 8.42, 4.38], [2.76, 4.13, 8.57], [6.76, 1.2, 6.37], [8.0, 3.04, 8.23], [0.77, 4.55, 1.36], [9.35, 2.4, 5.96], [7.39, 6.35, 11.49], [3.79, 5.28, 0.37], [3.88, 9.12, 2.97], [1.09, 10.03, 7.86], [9.64, 9.84, 0.93], [2.23, 7.31, 1.26], [7.93, 3.3, 11.0], [2.34, 11.29, 9.83], [4.37, 4.92, 4.07], [7.32, 9.4, 11.25], [10.81, 7.21, 3.13], [6.18, 4.49, 9.67], [8.37, 6.26, 2.63], [6.36, 4.37, 2.07], [10.47, 10.17, 3.27], [1.2, 8.97, 3.87], [4.23, 10.57, 5.22], [11.17, 4.77, 4.37], [2.98, 8.85, 10.74], [3.7, 10.57, 7.74], [5.87, 10.73, 3.11], [8.31, 4.48, 4.66], [8.8, 5.24, 9.3], [9.33, 10.58, 9.89], [7.84, 9.34, 8.12], [10.26, 1.09, 1.54], [9.22, 11.44, 7.42], [3.49, 0.31, 3.05], [4.39, 5.54, 6.67], [0.75, 3.68, 6.71], [2.08, 5.44, 5.29], [10.41, 5.73, 0.3], [5.03, 2.44, 7.88], [1.08, 5.3, 10.32], [6.88, 8.58, 2.17], [1.9, 1.09, 7.59], [5.86, 2.48, 4.25], [3.35, 2.9, 2.4], [3.08, 8.39, 6.3], [1.14, 6.21, 7.78], [6.27, 6.86, 4.49], [10.73, 9.47, 5.83], [4.77, 10.42, 0.36], [7.72, 11.48, 1.41]], "Si": [[0.04, 4.62, 11.37], [4.11, 9.57, 6.5], [1.96, 5.51, 8.99], [3.55, 4.82, 5.43], [2.26, 11.14, 8.19], [3.86, 1.4, 1.89], [8.98, 9.45, 11.01], [8.31, 10.79, 8.64], [6.62, 8.31, 7.81], [7.79, 4.03, 9.56], [4.33, 10.52, 3.62]], "W": [[8.59, 3.9, 6.35], [7.54, 7.57, 3.45], [10.97, 8.6, 4.26], [0.3, 5.27, 5.9], [3.03, 10.61, 11.39], [9.38, 11.26, 2.22], [3.4, 7.02, 11.38]], "Zn": [[6.65, 1.03, 3.2], [10.73, 5.35, 2.43], [10.88, 10.56, 7.37], [9.56, 2.77, 0.49], [6.4, 4.63, 0.18], [2.55, 4.26, 1.41], [8.47, 0.58, 5.71], [4.76, 4.33, 8.43], [1.39, 8.07, 6.98]]}}, "density": {"method": "The volume that VASP's r²SCAN+rVV10 gave after the learned potential's quench.", "known_error": "It was 4% from the measured density (root mean square) in 45 oxide glasses and dense films.", "g_per_cm3": 4.32}, "thermal_conductivity": {"method": "Calculated by the harmonic theory of Allen and Feldman, in r²SCAN+rVV10 without spin, by our plane-wave PAW DFT code. That relaxed the cell's atoms again at its volume, to 0.003 eV/Å, and found its force constants by perturbation theory, at 500 eV and Γ. They were interpolated to 4×4×4 wavevectors, with the long-ranged forces of the Born charges. A mode's diffusivity sums its couplings to the others by the heat flux, and we gave that sum's delta function a Gaussian's standard deviation of 1.1 meV, which is four spacings of the lower half of the modes. The modes have Bose–Einstein statistics, and the structure is frozen at every temperature. Anharmonicity, the long free paths of sound waves, any electrons' heat and a film's interfaces are left out.", "known_error": "It usually reads low, and it failed its check on films. For about 55 bulk oxide glasses at room temperature, it gave a median 0.8 of the measured value, and 0.65 to 1.1 for eight in ten. About a quarter of those were measured as diffusivities, which we multiplied by our own heat capacities. For 19 oxide and nitride films the median was 0.8 too, but that range was 0.5 to 1.6, and it predicted the changes between one laboratory's films no better than assuming none. In–Zn and In–Ga–Zn oxides read 0.45 to 0.75, and no oxide of Hf or Zr could be checked. Other temperatures are nearly unchecked, and the cold values can be much lower still, as Si₃N₄'s was at 100 K.", "at_300_k_w_per_m_k": 0.539, "along_x_y_and_z_at_300_k_w_per_m_k": [0.497, 0.513, 0.608], "by_temperature_w_per_m_k": {"100 K": 0.326, "150 K": 0.413, "200 K": 0.468, "250 K": 0.509, "300 K": 0.539, "400 K": 0.581, "500 K": 0.607, "600 K": 0.624}}, "dielectric_response": {"method": "Perturbation theory in r²SCAN+rVV10 by our DFT code, on a shifted 2×2×2 mesh, with the ions' part from the harmonic modes at Γ. One soft mode can dominate that part in a cell.", "known_error": "These weren't themselves checked against measurements. In 356 oxide cells both constants were a median 2% above those of a method in VASP, whose static constant erred by about 25% against measured oxides. That one was 1.6 to 1.8 times too high for five of nine films with much La or Zr, and only 0.4 to 0.6 of the four highest measured constants, those of Nb₂O₅, SrTa₂O₆, LaLuO₃ and a bismuth borate.", "electronic_dielectric_constant": 3.0, "static_dielectric_constant": 10.3, "mean_born_charges_e": {"Ga": 2.9, "O": -1.82, "Si": 3.28, "W": 5.3, "Zn": 2.16}}, "run_times": ["r²SCAN+rVV10 relaxation, perturbation theory with a field and Allen–Feldman sums in our DFT code (104 atoms): 658 s on 16 vCPUs (AMD EPYC)."]}